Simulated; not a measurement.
{"formula": "C12H16F4O4", "space_group": "P-1", "property": "refractive index and optical absorption", "method": {"name": "r²SCAN+rVV10 by independent particles, moved to HSE06's gap, without excitons, local fields, phonons or spin–orbit coupling", "program": "dft", "known_error": "In our tests on three crystals of molecules or rare-gas atoms the refractive index was 6 to 9% too high, partly because their relaxed cells are denser than the measured ones."}, "notes": ["The onsets rest on HSE06's gap, which is too narrow in such crystals, and leave out excitons, which lower a real edge and so take back much of that error, or reverse it. In our two tests, that gap lay 0.3 and 0.4 eV above the measured edge of absorption.", "Coordinates of k are in the reciprocal axes of the conventional cell.", "The remaining notes are on the crystal's structure and ground state.", "In a crystal of molecules, the gap in r²SCAN+rVV10 was typically 35 to 45% narrower than by G₀W₀ in our tests."], "values": {"refractive_index_at_long_wavelengths": 1.56, "electronic_permittivity": 2.43, "refractive_index_at_589_nm": 1.57, "refractive_index_at_589_nm_by_polarisation": {"at 32° from c": 1.52, "at 50° from a": 1.58, "at 26° from b": 1.61}, "birefringence_at_long_wavelengths": 0.091, "birefringence_at_589_nm": 0.096, "abbe_number": 75, "onset_of_direct_absorption_at_1_per_μm_eV": 6.86, "onset_above_band_gap_eV": 0.07, "onset_of_direct_absorption_at_10_per_μm_eV": 7.66, "direct_absorption_at_589_nm_per_μm": 0, "efficiency_of_an_ideal_solar_cell_0.5_μm_thick_by_direct_absorption_percent": 0.0}, "structure": {"cell": {"a": 5.757, "b": 6.029, "c": 9.369, "alpha": 96.46, "beta": 101.67, "gamma": 108.11}, "sites": [["C", "2i", 0.002, 0.4233, 0.1458], ["C", "2i", 0.0977, 0.7697, 0.7673], ["C", "2i", 0.1171, 0.3215, 0.0313], ["C", "2i", 0.2099, 0.4973, 0.9331], ["C", "2i", 0.2, 0.6305, 0.2616], ["C", "2i", 0.3987, 0.2424, 0.5709], ["H", "2i", 0.0295, 0.838, 0.0379], ["H", "2i", 0.0404, 0.1507, 0.2789], ["H", "2i", 0.271, 0.2679, 0.0871], ["H", "2i", 0.2861, 0.4172, 0.8519], ["H", "2i", 0.2327, 0.295, 0.5603], ["H", "2i", 0.3617, 0.6555, 1.0006], ["H", "2i", 0.3625, 0.0678, 0.6002], ["H", "2i", 0.4615, 0.2419, 0.4689], ["O", "2i", 0.1699, 0.8135, 0.3057], ["O", "2i", 0.4082, 0.5801, 0.3115], ["F", "2i", 0.1778, 0.6785, 0.6527], ["F", "2i", 0.305, 0.9489, 0.8558]], "relaxed_in": "r²SCAN+rVV10", "starting_structure": "a measured one from the Crystallography Open Database"}, "ground_state": {"method": "r²SCAN+rVV10", "program": "dft", "energy_above_hull_meV_per_atom": 214, "magnetic_order": "none"}, "notes_on_the_results": {"notes": ["Every transition is moved up by 1.37 eV, which makes the least direct gap 6.85 eV, as in HSE06. The band gap in HSE06 is 6.79 eV, and without phonons nothing is absorbed between the two.", "The transition across r²SCAN+rVV10's least direct gap, at the zone-boundary point k = (−0.5, 0.5, 0.5), is weak: its Kane energy 2|p|²/m is 0.05 eV, as a mean over polarisations. The first transition at that point whose mean Kane energy is 1 eV or more lies 1.37 eV higher.", "Some polarisation reaches 1 per μm at 6.85 eV, and at 7.87 eV all of them do, a spread of 1.02 eV. The first polarisation lies at 14° from c and the last at 17° from c, 23° apart. In between, the strongest absorption falls back to 0.00 per μm, at 7.55 eV.", "Up to 14 eV, the mean ε₂, smoothed by 0.1 eV, has peaks of 1.6 at 8.1 eV and 1.8 at 10.0 eV.", "The remaining notes are on the crystal's structure and ground state.", "Its volume ends 10% smaller than in the measured structure from which it began. The calculation leaves out thermal and zero-point expansion."]}, "run_times": {"this_property": ["HSE06 single point with band energies (36 atoms, 18 k-points, bands at 7 k-points): 16 s on 16 vCPUs (AMD EPYC).", "r²SCAN+rVV10 single point with independent-particle optics (36 atoms, 75 k-points, 137 bands, k·p interpolation between the k-points): 29 s on 16 vCPUs (AMD EPYC).", "r²SCAN+rVV10 single point with independent-particle optics (36 atoms, 75 k-points, 1 k-point for the optics, 56 empty bands): 19 s on 16 vCPUs (AMD EPYC).", "Together these used 17 vCPU-minutes."]}}